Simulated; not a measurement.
{"formula": "ScNiBi", "space_group": "F-43m", "property": "point defect", "of": {"defect": "interstitial H"}, "method": {"name": "HSE06 supercell at one k-point, with the atoms held where r²SCAN left them after a search in PBEsol, and corrected for its size", "program": "VASP 6.6.1, with our DFT code for the band gap and the permittivities, our DFT code for the step to the valence-band top, and pydefect 0.10.1 for the correction", "known_error": "Hydrogen's levels were 0.09 eV from measured ones on average in eight semiconductors. Any check of this hybrid's levels against measurement, here or in the notes, used r²SCAN's step from the supercell's highest filled level to the valence-band top. None was repeated with the hybrid's own step, which is used here. That step is calculated in our DFT code, and is taken to be the same in VASP."}, "notes": ["Charges from +1 to −1 were calculated, in a supercell of 48 atoms whose images lie 10.8 Å apart. There, at one mean-value k-point, away from Γ, VASP relaxed eleven defect structures with PBEsol, and then, with r²SCAN, the best at each charge that the defect held. A relaxation stops, often at its first step in the second functional, once it is predicted to gain under 4 meV more in the first or 8 meV in the second, and that gain is counted. One that runs out of steps may have up to 50 meV left. The size correction (after Kumagai and Oba) uses a static permittivity of 24.", "Only its likeliest places were calculated, so a lower one may have been missed. Only the nearest neighbours are listed, so longer bonds may be left out.", "The remaining notes are on the crystal's structure and ground state.", "Without spin–orbit coupling, the gap in r²SCAN of a compound of Pb, Bi or Po can be far wider than the real one, as it is in PbTe and Bi₂Te₃."], "caution": "Some of these results are doubtful; see the notes after them.", "values": {"host_band_gap_eV": 0.26, "stable_charges": [1, -1], "further_charges_may_be_stable": true, "transition_levels": [{"charges": "+1/-1", "above_valence_band_eV": 0.1, "below_conduction_band_eV": 0.16}]}, "structure": {"cell": {"a": 6.21}, "sites": [["Sc", "4a", 0, 0, 0], ["Ni", "4c", 0.25, 0.25, 0.25], ["Bi", "4b", 0.5, 0.5, 0.5]], "relaxed_in": "r²SCAN", "starting_structure": "a calculated one from the Materials Project"}, "ground_state": {"method": "r²SCAN", "program": "our DFT code", "energy_above_hull_meV_per_atom": 0, "magnetic_order": "none"}, "notes_on_the_results": {"notes": ["VASP then ran HSE06 on two of the defect's structures and on the perfect cell, with the atoms held. Those are the states that were stable in r²SCAN or might become so, and the hybrid hasn't tested any other charge. The valence-band top is the perfect cell's highest level, moved by HSE06's own step from its k-point to the true top, and the gap of 0.3 eV is HSE06's by our DFT code. These values leave out spin–orbit coupling, which narrows the ground state's gap by 0.05 eV. The step from the perfect cell's highest filled level to the valence-band top is 0.61 eV, by two HSE06 runs in our DFT code on r²SCAN's structures: the perfect supercell at its one k-point, and the crystal's own cell on a k-mesh. Having only one k-point shifts that level, usually downwards through the exact exchange, and counting the step from it cancels that error.", "As the Fermi level rises through the gap, the defect's charge goes from +1 to −1. (+1/−1) lies 0.10 eV above the valence-band top and 0.16 eV below the conduction-band bottom. It takes more than one electron at once, but there the charge 0 lies 0.09 eV higher by a hydrogen-like estimate, so near that a negative U isn't shown.", "Counting from the valence-band top, the study from r²SCAN's energies, in the same gap, has (+1/−1) at 0.20 eV.", "At a charge of +1, it has 1 Ni at 1.51 Å. At a charge of −1, it has 4 Sc at 2.42 to 2.53 Å and 4 Bi at 2.75 to 2.82 Å.", "The level (+1/−1) lies so near the valence-band top that the charge +1 may not be stable."]}, "run_times": {"this_property": ["Our DFT code, r²SCAN single point (3 atoms, 6×6×6 k-mesh): 5 s on 4 vCPUs (AMD EPYC).", "Our DFT code, HSE06 single point with band energies (3 atoms, 6×6×6 k-mesh, bands at 1 k-point): 13 s on 16 vCPUs (AMD EPYC).", "Our DFT code, r²SCAN single point with band energies (3 atoms, 7×7×7 k-mesh, bands at 4 k-points): 6 s on 4 vCPUs (AMD EPYC).", "Our DFT code, r²SCAN DFPT Γ-point phonons, permittivity and Born charges with their ground state (3 atoms, 7×7×7 k-mesh, further k-points of its own for the field's response): 20 s on 4 vCPUs (AMD EPYC).", "pydefect, finite-size charge corrections, 13 runs: 2 to 3 s each on 4 vCPUs (AMD EPYC), summing to 27 s.", "Our DFT code, HSE06 single point of the perfect supercell for the step to the valence-band top (48 atoms, 1 k-point): 15 s on 16 vCPUs (Intel Xeon).", "Our DFT code, HSE06 single point with band edges for the step to the valence-band top (3 atoms, 392 k-points): 8 s on 16 vCPUs (Intel Xeon).", "Its runs, timed or not, include those on the perfect crystal, and the semilocal search for the defect's structures."]}}